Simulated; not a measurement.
{"formula": "Cu3AsSe4", "space_group": "I-42m", "property": "surface energy and work function", "of": {"face": "(1 1 0)", "terminations": ["Cu2Se2, with CuAsSe2 at 1.97 Å beneath it as cut", "CuAsSe2, with Cu2Se2 at 1.97 Å beneath it as cut"]}, "method": {"name": "r²SCAN on a slab", "program": "dft", "known_error": "In our r²SCAN tests, work functions were 0.2 eV too low on average and up to 0.7 (37 faces of 16 crystals), and five elements' mean surface energies within 21% of measurement; compounds' are untested."}, "notes": ["The surface stress is rough: in our test on one face of a metal, it went from 0.8 to 1.9 N/m with the mesh and the thickness.", "The cut breaks 6.9 Cu–Se (2.38 to 2.41 Å) and 2.3 As–Se (2.45 Å) bonds per nm², for the two new faces together.", "The slab's two sides differ, so its energy and stress are their means, and any pair of numbers is in the order of the terminations.", "The slab is bare and stoichiometric. A learned potential (PET-OMat) chose its cut and starting positions, from which r²SCAN relaxed it, with its middle held. A reconstruction may have been missed, and no other thickness was tried.", "The remaining notes are on the crystal's structure and ground state.", "r²SCAN puts Cu's and Ag's filled d levels too high, so such a compound's gap is typically 0.6 to 1.1 eV too narrow, and can close."], "caution": "Some of these results are doubtful; see the notes after them.", "structure": {"cell": {"a": 5.567, "c": 11.045}, "sites": [["Cu", "2a", 0, 0, 0], ["Cu", "4d", 0, 0.5, 0.25], ["As", "2b", 0, 0, 0.5], ["Se", "8i", 0.2463, 0.2463, 0.1289]], "relaxed_in": "r²SCAN", "starting_structure": "a calculated one from the Materials Project", "slab": {"atoms": 24, "thickness_A": 11.8, "surface_cell": {"a": 6.78, "b": 6.78, "gamma": 109.0}}}, "values": {"mean_surface_energy_J_per_m2": 0.31, "work_function_eV": [5.54, 5.46], "mean_tensile_surface_stress_averaged_over_directions_N_per_m": 0.7, "outer_atoms_move_out_from_slab_middle_A": [{"Se": {"least": -0.11, "greatest": 0.3}, "Cu": -0.63}, {"Se": 0.06, "As": 0.1, "Cu": -0.53}]}, "ground_state": {"method": "r²SCAN", "program": "dft", "energy_above_hull_meV_per_atom": 0, "magnetic_order": "none"}, "notes_on_the_results": {"notes": ["The atoms of so soft a crystal can stay where the learned potential left them, with forces under the limit, so the outer atoms' moves are unsure.", "The remaining notes are on the crystal's structure and ground state.", "Learned potentials relaxed some other structures of this formula and put them higher, and DFT didn't calculate them, so one may still be lower."]}, "run_times": {"this_property": ["The learned potential PET-OMat, first guess at the structure, which DFT may not use (8 atoms): 14 s on 4 vCPUs (AMD EPYC).", "The learned potential PET-OMat, screening and relaxations of candidate slabs, 3 runs (at most 112 atoms): from 23 s (1 face) to 2.6 min (13 faces) on 16 vCPUs (Intel Xeon), summing to 3.7 min.", "r²SCAN relaxation in a fixed cell, 3 runs (cell with vacuum): from 4.9 min (24 atoms, 36 k-points, 6 steps) to 15 min (48 atoms, 21 k-points, 4 steps) on 16 vCPUs (AMD EPYC), summing to 26 min.", "r²SCAN single point, 4 runs: from 61 s (24 atoms, 64 k-points, cell with vacuum) to 8.6 min (48 atoms, 40 k-points, cell with vacuum) on 16 vCPUs (AMD EPYC), summing to 13 min.", "r²SCAN single point, 2 runs (8 atoms): 76 s (1,200 k-points) and 76 s (1,088 k-points) on 4 vCPUs (AMD EPYC).", "Together these used 12 vCPU-hours.", "These runs were for 3 cuts of its faces together."]}}